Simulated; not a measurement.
{"formula": "Tl3Ce3TiS8", "space_group": "R-3m", "property": "Bader charges", "method": {"name": "r²SCAN+rVV10, with Bader's analysis of the density", "program": "our DFT code", "known_error": "In our tests on over 100 crystals, our DFT code's and VASP's mean charges of an element differed by 0.01 e in the median, and by about 0.3 e at most, in perchlorates, where our DFT code's match a calculation with all the electrons."}, "notes": ["Sites are numbered by element in the order of the structure's list, and are given only where an element's atoms differ by 0.05 e or more.", "A Bader charge is not an oxidation state: in a salt it's usually smaller, and in an alloy it also counts how the atoms share the space.", "Our own script averages the atoms' charges, and gives any maximum of the density on a bond between two like atoms of a non-metal or metalloid to those atoms.", "Electrons between the atoms, as in an electride, count as an atom's unless the density has a maximum there.", "The values leave out spin–orbit coupling.", "The remaining notes are on the crystal's structure and ground state.", "r²SCAN leaves the 4f electron of trivalent Ce at the Fermi level, which can make an insulator a metal. A partly filled 4f shell has several states in r²SCAN, and a calculation can end in one that is up to 0.1 eV per atom above the lowest.", "r²SCAN+rVV10 can give a metal moments that are too large, or that the real one lacks, and can choose the wrong order."], "caution": "The crystal's structure or ground state is in some doubt; see the notes after the results.", "values": {"mean_charges_e": {"Tl": 0.63, "Ce": 1.86, "Ti": 1.89, "S": -1.17}, "charges_of_unlike_sites_e": {"S1": -1.21, "S2": -1.16}, "mean_basin_volumes_Å3": {"Tl": 30.9, "Ce": 20.4, "Ti": 9.5, "S": 30.2}}, "structure": {"cell": {"a": 8.069, "c": 22.301}, "sites": [["Tl", "9d", 0.5, 0, 0.5], ["Ce", "9e", 0.5, 0, 0], ["Ti", "3a", 0, 0, 0], ["S", "6c", 0, 0, 0.2632], ["S", "18h", 0.1477, 0.8523, 0.0634]], "relaxed_in": "r²SCAN+rVV10", "starting_structure": "a calculated one from the Alexandria database"}, "ground_state": {"method": "r²SCAN+rVV10", "program": "our DFT code", "energy_above_hull_meV_per_atom": 69, "magnetic_order": "ferrimagnetic", "kind_of_order_is_decided_in_this_method": false}, "notes_on_the_results": {"notes": ["The basins leave out 3% of the cell, where the density is under 0.001 electrons per bohr³.", "The remaining notes are on the crystal's structure and ground state.", "The magnetic order is undecided, since the states that were compared may fill their orbitals differently."]}, "run_times": {"this_property": ["Our DFT code, r²SCAN+rVV10 single point with Bader charges (15 atoms, 6×6×6 k-mesh, spin-polarised): 7.0 min on 16 vCPUs (Intel Xeon)."]}}